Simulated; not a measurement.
{"formula": "CsSrCdF6", "space_group": "Imma", "property": "relaxed structure and formation energy", "method": {"name": "r²SCAN", "program": "dft", "known_error": "On oxides and halides in our tests, it missed measured formation enthalpies by 0.07 eV per atom and volumes by 1% on average. Its competing phases and elements may have used any of our builds. Put on one zero, their energies agreed within 0.13 meV per atom in nine of ten, but about one magnetic run in fifty ended in another state."}, "notes": ["A learned potential took the relaxation's first steps, and DFT finished it. No distortion of lower symmetry was looked for, except any that an order of spins or orbitals brings, so the crystal may be unstable against one.", "The hull is built from a list of measured and predicted phases of these elements, in the same method. Most of those were relaxed by a learned potential and then loosely by DFT, which in a few left the potential's cell as it was.", "A label such as F1 counts that element's sites, in the structure's order.", "The formation energy is relative to bcc Cs, fcc Sr (ferromagnetic in r²SCAN, unlike the real metal; the moments lower that metal by about 8 meV per Sr atom), hcp Cd and F₂ molecules.", "Our list of phases has no other structure of this formula, so none was compared.", "By the formula's charges, its anions' p bands have holes, which r²SCAN tends to spread too far. A real crystal would probably trap those, on single anions or between two, and so have a wider gap.", "r²SCAN can choose the wrong magnetic order, or give one to a crystal that really has none."], "structure": {"cell": {"a": 7.951, "b": 8.064, "c": 10.613}, "sites": [["Cs", "4e", 0, 0.25, 0.6488], ["Sr", "4c", 0.25, 0.25, 0.25], ["Cd", "4a", 0, 0, 0], ["F", "4e", 0, 0.25, 0.0931], ["F", "4e", 0, 0.25, 0.3722], ["F", "16j", 0.1834, 0.0307, 0.8633]], "relaxed_in": "r²SCAN", "before_relaxation": {"source": "a calculated one from the Alexandria database", "space_group": "Imma", "cell": {"a": 8.085, "b": 8.183, "c": 10.825}, "sites": [["Cs", "4e", 0, 0.25, 0.6461], ["Sr", "4c", 0.25, 0.25, 0.25], ["Cd", "4a", 0, 0, 0], ["F", "4e", 0, 0.25, 0.0903], ["F", "4e", 0, 0.25, 0.3695], ["F", "16j", 0.1868, 0.0274, 0.8618]]}}, "values": {"formation_energy_eV_per_atom": -2.871, "energy_above_hull_meV_per_atom": 67, "cohesive_energy_eV_per_atom": 3.85, "band_gap_eV": 0.46, "gap_is_direct": false, "least_direct_gap_eV": 0.56, "density_g_per_cm3": 4.36, "volume_Å3_per_atom": 18.9, "magnetic_order": "antiferromagnetic", "kind_of_order_is_decided_in_this_method": true, "net_moment_μB_per_formula_unit": 0.0, "dimensions_of_bonding": 3, "is_polar": false, "nearest_neighbours_Å": {"Cd–F": 2.07, "Sr–F": 2.37, "Cs–F": 2.94}, "neighbours": {"Cs": "9 F (1 at 2.94, 4 at 3.08 and 4 at 3.23 Å)", "Sr": "8 F (2 at 2.37, 2 at 2.59 and 4 at 2.62 Å)", "Cd": "6 F (4 at 2.07 and 2 at 2.25 Å) [CdF₆ octahedron, angles 78 to 102°]", "F1": "2 Cd at 2.25 Å (128° apart) and 2 Sr at 2.59 Å", "F2": "2 Sr at 2.37 Å (114° apart) and 1 Cs at 2.94 Å", "F3": "1 Cd at 2.07 Å, 1 Sr at 2.62 Å and 2 Cs at 3.08 and 3.23 Å"}, "shortest_distances_of_other_pairs_Å": {"Sr–Cd": 3.88, "Sr–Sr": 3.98}, "lowest_mixture_of_other_formulas": [{"formula": "SrF2", "space_group": "Fm-3m", "share_of_atoms": 0.333, "formation_energy_eV_per_atom": -4.24, "structure_is_from": "the Materials Project"}, {"formula": "CsCdF3", "space_group": "Pm-3m", "share_of_atoms": 0.278, "formation_energy_eV_per_atom": -2.729, "structure_is_from": "the Materials Project"}, {"formula": "CsF3", "space_group": "R-3m", "share_of_atoms": 0.222, "formation_energy_eV_per_atom": -1.58, "structure_is_from": "our own calculations"}, {"formula": "CdF2", "space_group": "Fm-3m", "share_of_atoms": 0.167, "formation_energy_eV_per_atom": -2.495, "structure_is_from": "the Materials Project"}], "energy_above_that_mixture_meV_per_atom": 67}, "notes_on_the_results": {"notes": ["Through its 8 F, Sr shares edges with 2 Sr and 4 Cd. Through its 6 F, Cd shares edges with 4 Sr, and corners with 2 Cd (Cd–F–Cd 128°). That count leaves out Cs.", "The band gap is indirect, from Γ to the zone-boundary point k = (0, 0.5, 0.5). The least direct gap lies at a point near k = (0.1, 0, 0.38). Here k is in the reciprocal axes of the conventional cell."]}, "run_times": {"relaxation_and_ground_state": ["The learned potential PET-MAD, first guess at the structure, which DFT may not use (18 atoms): 14 s on 4 vCPUs (AMD EPYC).", "r²SCAN single point, 2 runs (18 atoms): 19 s (3×3×3 k-mesh, spin-polarised) and 20 s (96 k-points, light settings) on 4 vCPUs (Intel Xeon).", "r²SCAN single point, 10 runs (spin-polarised): from 10 s (18 atoms, 96 k-points, light settings) to 30 s (36 atoms, 48 k-points, light settings) on 16 vCPUs (Intel Xeon), summing to 3.2 min.", "r²SCAN relaxation, 2 runs (18 atoms, spin-polarised): 24 s (4×4×4 k-mesh, 4 steps) and 33 s (5×5×5 k-mesh, 7 steps) on 16 vCPUs (Intel Xeon).", "r²SCAN single point with band energies, 2 runs (18 atoms, 5×5×5 k-mesh, spin-polarised): 28 s (bands at 52 k-points) and 56 s (bands at 136 k-points) on 16 vCPUs (Intel Xeon).", "Together these used 93 vCPU-minutes."]}}